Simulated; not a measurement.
{"formula": "Ga3AlO6", "space_group": "R-3", "property": "Seebeck coefficient against doping and temperature", "of": {"carriers": "electrons"}, "method": {"name": "Boltzmann equation at a constant relaxation time, on r²SCAN's bands with spin–orbit coupling", "program": "The DFT code and BoltzTraP2 26.3.1", "known_error": "In our only tests with gaps over 1 eV in r²SCAN, on three oxides and TiCoSb, whose gaps reach 2.2 eV, it fell short of all 14 measured coefficients, typically by a third. Our checks add no k-points between the lines that a note describes, so a value can occasionally be off by several times what they show, above all where many bands cross near an edge, as in a supercell."}, "notes": ["Each mass is that of one parabolic band with as many electrons and the same conductivity or Seebeck coefficient.", "The values without an axis are for grains of all orientations side by side.", "While one sign of carrier conducts, the coefficient depends on how the relaxation time changes with energy, and not on its length. The second set of values has scattering in proportion to the density of states, which in doped crystals missed measurements by more, nearly always falling short, and sometimes had the wrong sign.", "The highest power factor is sought among the dopings of 10¹⁷ to 10²¹ per cm³ that give the coefficient the carriers' own sign, and leave the Fermi level within 0.5 eV of the gap.", "Doping only moves the Fermi level in the static crystal's bands, which is crude at 10²¹ per cm³. Phonon drag and polarons are left out, and whether the crystal can be so doped or so heated isn't calculated.", "The remaining notes are on the crystal's structure and ground state.", "The gap in r²SCAN is typically 20 to 30% too narrow, by our tests."], "caution": "Some of these results are doubtful; see the notes after them.", "values": {"net_doping_per_cm3": [1e+18, 1e+19, 1e+20, 1e+21], "seebeck_coefficient_microvolt_per_K": {"300 K": [-337, -155, -42, null], "600 K": [-427, -235, -82, null], "900 K": [-481, -286, -116, null]}, "seebeck_coefficient_with_scattering_by_density_of_states_microvolt_per_K": {"300 K": [-293, -118, -24, null], "600 K": [-380, -190, -51, null], "900 K": [-431, -237, -77, null]}, "seebeck_coefficient_by_axis_microvolt_per_K": {"a": {"300 K": [-338, -155, -42, null], "600 K": [-427, -235, -82, null], "900 K": [-481, -286, -116, null]}, "c": {"300 K": [-337, -155, -42, null], "600 K": [-427, -235, -82, null], "900 K": [-480, -286, -116, null]}}, "conductivity_over_relaxation_time_1e18_per_ohm_m_s": {"300 K": [0.093, 0.92, 8.5, null], "600 K": [0.091, 0.9, 8.4, null], "900 K": [0.088, 0.87, 8.2, null]}, "conductivity_over_relaxation_time_by_axis_1e18_per_ohm_m_s": {"a": {"300 K": [0.094, 0.93, 8.6, null], "600 K": [0.092, 0.91, 8.5, null], "900 K": [0.089, 0.88, 8.4, null]}, "c": {"300 K": [0.091, 0.9, 8.3, null], "600 K": [0.088, 0.88, 8.2, null], "900 K": [0.086, 0.85, 8.0, null]}}, "fermi_level_above_the_conduction_band_bottom_eV": {"300 K": [-0.03, 0.04, 0.25, null], "600 K": [-0.13, 0.01, 0.24, null], "900 K": [-0.24, -0.05, 0.23, null]}, "conductivity_mass_in_electron_masses": {"300 K": [0.3, 0.31, 0.33, null], "600 K": [0.31, 0.31, 0.34, null], "900 K": [0.32, 0.32, 0.34, null]}, "seebeck_mass_in_electron_masses": {"300 K": [0.3, 0.3, 0.31, null], "600 K": [0.3, 0.3, 0.31, null], "900 K": [0.3, 0.3, 0.31, null]}, "highest_power_factor_over_relaxation_time_1e10_W_per_m_K2_s": {"300 K": 2.2, "600 K": 6.2, "900 K": 11}, "doping_at_that_power_factor_per_cm3": {"300 K": 1e+19, "600 K": 4e+19, "900 K": 7e+19}, "seebeck_coefficient_at_that_power_factor_microvolt_per_K": {"300 K": -129, "600 K": -134, "900 K": -135}, "gap_of_these_bands_eV": 4.21}, "structure": {"cell": {"a": 4.929, "c": 26.675}, "sites": [["Ga", "6c", 0, 0, 0.0737], ["Ga", "6c", 0, 0, 0.1784], ["Ga", "6c", 0, 0, 0.3213], ["Al", "6c", 0, 0, 0.4258], ["O", "18f", 0.001, 0.2994, 0.3759], ["O", "18f", 0.0109, 0.6955, 0.1246]], "relaxed_in": "r²SCAN", "starting_structure": "an ordered model of a disordered alloy, made by putting other elements into a structure from the Materials Project or the Crystallography Open Database and relaxing it with the learned potential PET-OMat"}, "ground_state": {"method": "r²SCAN", "program": "dft", "energy_above_hull_meV_per_atom": 21, "magnetic_order": "none"}, "notes_on_the_results": {"notes": ["The bands have a gap of 4.21 eV, against a gap of 4.21 eV without spin–orbit coupling.", "Within 0.3 eV of their bottom, the conduction bands have minima at Γ (one valley).", "The sums count the calculated bands' states within 1.2 eV of the band edges, with BoltzTraP2's limit on the Fermi function's argument (fd._FD_XMAX) set to 60. For the second set, our script finds the mean squared velocity at each energy in bins of 0.005 meV, on up to eight randomly shifted k-meshes.", "BoltzTraP2 interpolated the bands from 1,458 k-points that symmetry leaves distinct, and misses further points near the edges by about 1 meV. The crystal's lattice planes lie up to 8.9 Å apart, so each k-point near a band edge was put on a line of 16 across the zone, at right angles to those planes. As a check, the sums were repeated with lines of half as many, and with a Fourier series that is smoother from one line to the next, each time with other random shifts. That changes the given tables of Seebeck coefficients and conductivities by 2% or less, with a coefficient's size taken as at least 86 μV/K and at most 500.", "A null Seebeck coefficient at one doping is where the Fermi level would lie over 0.5 eV beyond the gap, which wasn't calculated."]}, "run_times": {"this_property": ["r²SCAN+SOC single point with band energies, 9 runs (20 atoms, 50 k-points): from 12 s (bands at 42 k-points) to 3.2 min (bands at 209 k-points) on 16 vCPUs, summing to 13 min.", "BoltzTraP2, band interpolation and Boltzmann transport, 3 runs (20 atoms, 14 bands): from 34 s to 41 s (both of those: 1,458 irreducible k-points) on 4 vCPUs (AMD EPYC), summing to 1.8 min.", "BoltzTraP2, band interpolation and search for valleys (20 atoms, 14 bands, 209 irreducible k-points): 4 s on 4 vCPUs (AMD EPYC).", "Together these used 3.5 vCPU-hours."]}}